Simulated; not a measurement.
{"title": "H₂ breaking the Ge–Ge back bond of (*Ge)₂(*GeH)GeH, on Ge(100)-(2×1), with one H on each dimer atom", "sort": "cleavage of a back bond", "process": "chemical etching, by neutral molecules or atoms in a vacuum, with no ions, light or solvent", "equation": "(*Ge)₂(*GeH)GeH + H₂(g) → (*Ge)(*GeH)GeH₂ + *GeH", "notation": "A star marks an atom that is bound to the rest of the solid, a dot a dangling bond, and (g) one molecule or atom in the gas.", "surface": "Ge(100)-(2×1), with one H on each dimer atom.", "molecules": ["H₂, hydrogen"], "series": [{"series": "A molecule breaks one of a surface atom's bonds (the proton's relay: none; the surface: Ge(100)-(2×1), with one H on each dimer atom; the site: 1; the bond: to *Ge (a back bond); the atom's end groups: H; the atom's bonds to the solid: 3)", "what_changes": "the etchant", "here": "H₂"}, {"series": "A molecule breaks one of a surface atom's bonds (the etchant: H₂; the proton's relay: none; the surface: Ge(100)-(2×1), with one H on each dimer atom; the site: 1; the atom's end groups: H; the atom's bonds to the solid: 3; the kind of bond: one to the solid)", "what_changes": "the bond", "here": "to *Ge (a back bond)"}, {"series": "A molecule breaks one of a surface atom's bonds (the etchant: H₂; the proton's relay: none; the atom's end groups: H; the atom's bonds to the solid: 3; the kind of bond: one to the solid)", "what_changes": "the surface and its site, and where an atom has unlike bonds the one that breaks", "here": "Ge(100)-(2×1), with one H on each dimer atom; site 1; (*Ge)₂(*GeH)GeH; bond to *Ge (a back bond)"}], "method": {"slab": "The slab was cut from the bulk crystal, with 7 atomic layers and an H-capped back. The lowest 2 layers and their H are held. For this record DFT relaxed all but the 32 held atoms of the slab's 80 (Ge₅₆H₂₄), in a periodic cell of 11.31 by 11.31 Å at 90° (1.28 nm²) that is 27.5 Å high. The cell's sides and the held atoms' places were set beforehand, with our DFT code, another plane-wave PAW code.", "dft": "Plane-wave PAW DFT in VASP 6.6.1, with a cutoff of 500 eV, a 2×2 mesh of k-points shifted from Γ by 0.5 and 0.5 of a step, Gaussian smearing of 0.01 eV and a dipole correction. Each gas is one molecule in a box, at the same cutoff. The PAW datasets are VASP's Ge_GW, Ge_d and H_GW, whose projectors are applied in real space on slabs. Of an element's two, the one with the d shell as valence is for its atoms in the bonds that the search named, those that leave, those bound to N, O or F before the step, and a gas's. Structures were converged on r²SCAN+rVV10's own forces, to 0.03 eV/Å unless a doubt says otherwise, by our optimiser, in which a learned potential only chooses the next point. Each energy is then a single point from a fresh start, with its total moment held at a whole number. Where a closed shell on a slab had orbitals that polarise easily, or a narrow gap, a start with opposed moments was tried too, and a triplet if that won, if the gap was narrow or, in r²SCAN+rVV10, if one atom had filled and empty levels close together. A molecule with a small gap was tried at other total moments. Other methods began from r²SCAN+rVV10's moments, and on a slab kept an open shell's total. The lowest state is given, and that search can miss a lower one. The values in HSE06-D3(BJ), rev-vdW-DF2 and RPBE are such single points on r²SCAN+rVV10's structures, and not those methods' own minima or saddles. RPBE has no dispersion term, so can put a state that dispersion binds, as it does a large adsorbed molecule, far too high. The values on a finer k-mesh are single points on the same structures. Short launches in RPBE start each run, seed its spins, and print the charges of r²SCAN+rVV10's orbitals, which they then hold still. Their energies and forces, of which VASP can warn, aren't used. HSE06's exact exchange is on VASP's coarser grid (PRECFOCK = Fast), which by an estimate puts about 1% of such cases off by 0.02 to 0.05 eV, or over 10% of a small value.", "search": "Paths were searched with the potential PET-MAD (PET-MAD-S 1.6, learned from r²SCAN without spin), with D3(BJ) added. From 2 choices of reacting atoms it relaxed 100 poses with the bonds half made, tried to climb from 6 of them to saddles, and drove the bonds from 10 other starts, and found 14 paths, repeats included. 5 of the lowest paths were then tried in DFT. The record gives one that runs downhill from the gas if there is one, and otherwise the lowest, preferring those without side reactions. Each saddle has a negative curvature in DFT, and was followed down on both sides. A lower path, or another reaction altogether, may exist. Any barrier between the gas and the path's start wasn't searched for in DFT. Beside those counts, a second search from 25 new starts, with another learned potential, offered DFT two further paths. The path that is given came from it. The lowest product was also sought by a second search, from new starts.", "clusters": "A value “on a cluster” is the slab's in HSE06-D3(BJ), plus the named method's less HSE06-D3(BJ)'s on H18Ge9, which is cut from each structure around the reacting atoms, with H on its 12 cut bonds. A gas is its own cluster. Those runs are PySCF's, all-electron and scalar-relativistic (X2C), with density fitting and no counterpoise correction. The functionals are in x2c-TZVPPall with added diffuse functions, and the VV10 and rVV10 terms are evaluated on densities that were converged without them. Whatever the cluster leaves out, such as most of a molecule's binding by dispersion, stays the hybrid's. As a test of the cut, the change from r²SCAN+rVV10 to HSE06-D3(BJ) in the barrier differs by 0.02 eV between cluster and slab, or 1% of that value. In six steps of deposition, ωB97M-V's values on a cluster lay a mean 0.07 eV (6%) from its values on the whole slab in our DFT code, mostly binding more, and 0.19 eV (25%) for one adsorption.", "zero_point_terms": "They are harmonic, from the vibrations of 12 atoms at and around the reacting bonds, with all the others held. DFT's are from central differences of 0.03 Å, which soften the turning of an X–H, so that a free H₂'s or HF's reads up to about 200i cm⁻¹. "}, "known_errors": ["Where 17 saddles from the same search were set against experiments, mostly for small molecules on silicon and metals, r²SCAN+rVV10's energy from the gas was off by 0.38 eV on average (70% of their mean size), and too low in 16. Against seven measured activation energies of eliminations from silanes, halodisilanes and germanes in the gas, r²SCAN+rVV10 with zero-point terms was off by 0.18 eV on average (8%), and missed our mark on the changes between like reactions (0.28 eV off, or about 100% of their mean size). On those molecules ωB97M-V (7%) and CCSD(T) (5%) met our marks. The highest step of one atom's removal didn't predict the measured activation energies of eight whole etches of Si and SiO₂, and missed our mark. Three of those, all by halogens or their atoms, had a stage for which no path to a stable product was found, and the other five were off by 0.8 eV on average (about 80%). These checks, and any counts of repeated searches, are from calculations in our DFT code, another code. The quickest 26 of 28 steps that were searched afresh in both codes had the same sort of outcome, though in one a search found only a part of the path. Their r²SCAN+rVV10 barriers and other energies differed by a mean 0.018 eV (under 2%), and by at most 0.05 eV but for two reaction energies (0.13 and 0.28 eV), whose searches probably found different products. The other 2 weren't compared.", "In a random 44 steps with a whole barrier, a harder search from another seed moved that by a mean 0.04 eV (3%), and lowered no highest saddle by over 0.05 eV, but in two it found only a barrier 0.3 or 0.5 eV (5 or 48%) higher. Of eight with a partial or stray path, it lowered one by 1.05 eV (75% of those barriers' mean). Of 11 with no barrier, it gave a saddle in one. ", "Energies are electronic ones, extrapolated to no smearing, with no zero-point, thermal or entropy terms and no spin–orbit coupling. They hold for this slab and coverage, and the slab's size wasn't varied for this case."], "reacting_bonds": {"mechanism_searched": "The reacting Ge atom gains H, and the Ge atom from which it parts gains H.", "site_and_mechanism": "directly", "bonds_to_form": ["Ge49–H81", "Ge41–H82"], "bonds_to_break": ["H81–H82", "Ge49–Ge41"]}, "outcome": "One saddle was found on the path.", "values": [{"quantity": "barrier", "definition": "The energy of the saddle less that of the path's start.", "eV": {"r²SCAN+rVV10": 2.58, "HSE06-D3(BJ)": 2.63, "rev-vdW-DF2": 2.21, "RPBE": 2.27, "ωB97M-V on a cluster": 2.9, "r²SCAN+rVV10 on a finer k-mesh": 2.59}, "agreement": "The slab's 3 methods with dispersion span 0.42 eV, or 16% of r²SCAN+rVV10's value.", "zero_point_term_to_add_eV": {"r²SCAN+rVV10": 0.0}}, {"quantity": "saddle's energy from the gas", "definition": "The energy of the saddle less that of the reactants apart. It's negative where the saddle lies below the gas's level.", "eV": {"r²SCAN+rVV10": 2.53, "HSE06-D3(BJ)": 2.55, "rev-vdW-DF2": 2.15, "RPBE": 2.34, "ωB97M-V on a cluster": 2.82, "r²SCAN+rVV10 on a finer k-mesh": 2.54}, "agreement": "The slab's 3 methods with dispersion agree on the sign, and span 0.40 eV, or 16% of r²SCAN+rVV10's value. RPBE, without dispersion, has the same sign as r²SCAN+rVV10.", "zero_point_term_to_add_eV": {"r²SCAN+rVV10": 0.03}}, {"quantity": "reverse barrier", "definition": "The energy of the saddle less that of the path's end.", "eV": {"r²SCAN+rVV10": 1.76, "HSE06-D3(BJ)": 1.8, "rev-vdW-DF2": 1.33, "RPBE": 1.36, "ωB97M-V on a cluster": 2.12, "r²SCAN+rVV10 on a finer k-mesh": 1.76}, "agreement": "The slab's 3 methods with dispersion span 0.47 eV, or 27% of r²SCAN+rVV10's value.", "zero_point_term_to_add_eV": {"r²SCAN+rVV10": -0.09}}, {"quantity": "largest rise", "definition": "Each method's own largest rise from one state to a later one, between the reactants and the products, among the states that it calculated. In r²SCAN+rVV10 it's from the path's start to the saddle.", "eV": {"r²SCAN+rVV10": 2.58, "HSE06-D3(BJ)": 2.63, "rev-vdW-DF2": 2.21, "RPBE": 2.34, "ωB97M-V on a cluster": 2.9, "r²SCAN+rVV10 on a finer k-mesh": 2.59}, "agreement": "The slab's 3 methods with dispersion span 0.42 eV, or 16% of r²SCAN+rVV10's value.", "zero_point_term_to_add_eV": {"r²SCAN+rVV10": 0.0}}, {"quantity": "adsorption energy", "definition": "The energy of the path's start less that of the reactants apart. It's negative where the gas binds, before it reacts. Only places near the reacting sites were searched.", "eV": {"r²SCAN+rVV10": -0.05, "HSE06-D3(BJ)": -0.09, "rev-vdW-DF2": -0.06, "RPBE": 0.07, "ωB97M-V on a cluster": -0.08, "r²SCAN+rVV10 on a finer k-mesh": -0.05}, "agreement": "The slab's 3 methods with dispersion agree on the sign, and span 0.04 eV. RPBE, without dispersion, has the opposite sign to r²SCAN+rVV10.", "zero_point_term_to_add_eV": {"r²SCAN+rVV10": 0.04}}, {"quantity": "reaction energy", "definition": "The energy of the path's end less that of the reactants apart. It's negative where the step releases energy. The product is the minimum in which this path ends, and may not be the lowest.", "eV": {"r²SCAN+rVV10": 0.77, "HSE06-D3(BJ)": 0.75, "rev-vdW-DF2": 0.82, "RPBE": 0.98, "ωB97M-V on a cluster": 0.71, "r²SCAN+rVV10 on a finer k-mesh": 0.78}, "agreement": "The slab's 3 methods with dispersion agree on the sign, and span 0.07 eV, or 9% of r²SCAN+rVV10's value. RPBE, without dispersion, has the same sign as r²SCAN+rVV10.", "zero_point_term_to_add_eV": {"r²SCAN+rVV10": 0.13}}], "rate_constants": {"about": "log₁₀ of rates in s⁻¹ over one saddle at one site, by harmonic transition-state theory. Each takes its method's energies, and r²SCAN+rVV10's quantum vibrations of the atoms that the zero-point terms cover, with those under 50 cm⁻¹ raised to that. The spread is that of the methods with dispersion. It isn't the whole error, since tunnelling, other paths, anharmonic motion and the other atoms' entropy are left out. None is given where a barrier is too low for the theory, or from a molecule that the method binds by under 3kT. They haven't been checked against measurements, and aren't rates of growth or etching.", "tables": [{"of": "From the gas over the saddle. It's for a free site and an ideal gas at 1 Torr, and holds while adsorbed molecules mostly desorb again. None is given where they would mostly fill the site.", "rates": [{"celsius": 25, "log10_per_second": {"r²SCAN+rVV10": -37.7, "HSE06-D3(BJ)": -38.0, "rev-vdW-DF2": -31.4, "RPBE": -34.5, "ωB97M-V on a cluster": -42.7}, "spread_in_decades": 11.3}, {"celsius": 250, "log10_per_second": {"r²SCAN+rVV10": -19.2, "HSE06-D3(BJ)": -19.4, "rev-vdW-DF2": -15.6, "RPBE": -17.4, "ωB97M-V on a cluster": -22.0}, "spread_in_decades": 6.4}, {"celsius": 600, "log10_per_second": {"r²SCAN+rVV10": -9.3, "HSE06-D3(BJ)": -9.4, "rev-vdW-DF2": -7.1, "RPBE": -8.2, "ωB97M-V on a cluster": -11.0}, "spread_in_decades": 3.9}]}, {"of": "Backwards from the path's end over the saddle.", "rates": [{"celsius": 25, "log10_per_second": {"r²SCAN+rVV10": -14.7, "HSE06-D3(BJ)": -15.5, "rev-vdW-DF2": -7.5, "RPBE": -7.9, "ωB97M-V on a cluster": -20.8}, "spread_in_decades": 13.3}, {"celsius": 250, "log10_per_second": {"r²SCAN+rVV10": -2.3, "HSE06-D3(BJ)": -2.7, "rev-vdW-DF2": 1.8, "RPBE": 1.6, "ωB97M-V on a cluster": -5.7}, "spread_in_decades": 7.5}, {"celsius": 600, "log10_per_second": {"r²SCAN+rVV10": 4.5, "HSE06-D3(BJ)": 4.2, "rev-vdW-DF2": 6.9, "RPBE": 6.8, "ωB97M-V on a cluster": 2.4}, "spread_in_decades": 4.5}]}]}, "notes": ["A separate search over sites and conformers found no product of this equation alone that lies more than 0.05 eV below this path's."], "states": {"about": "All of these are r²SCAN+rVV10's, unless a key names another method. An atom's number is its place in the cell, and a bonded neighbour is any atom within about 1.3 times the sum of the covalent radii, which at a saddle can be a mere contact. Energies count from the surface before the step, with any arriving gas far away. An imaginary wavenumber is from DFT's curvature along a direction that the optimiser's model gave, so its size is roughly a lower limit. Stiff vibrations are the harmonic ones above 1300 cm⁻¹, of the atoms around the reacting bonds alone. A slab's gap and edges are those of the whole thin slab at its k-points, surface states and underside included, so they aren't the material's own. Those points omit Γ, so they can overstate even the slab's gap, and serve only to compare states. Where a molecule has no bound empty level, its LUMO is a state of its box. The dipole is the whole cell's, and is positive where its positive end is on top. Bader's charges are left out where their basins were doubtful, and on a slab with covalent bonds between like atoms, where their signs can mislead. Hirshfeld's are on another scale, and are usually several times smaller. ", "in_order": [{"state": "the surface before the step", "is": "a minimum", "lengths_Å": {"Ge49–Ge41": 2.45}, "stiff_vibrations_per_cm": [2051, 2074, 2077], "bonded_neighbours_Å": {"Ge41": "Ge36 2.44, Ge49 2.45, Ge56 2.45, Ge33 2.48", "Ge49": "H73 1.54, Ge42 2.45, Ge41 2.45, Ge52 2.50"}, "hirshfeld_charges_e": {"Ge41": 0.0, "Ge49": 0.06}, "gap_eV": {"r²SCAN+rVV10": 1.38, "HSE06-D3(BJ)": 1.75}, "band_edges_from_the_vacuum_eV": {"r²SCAN+rVV10": {"highest_filled": -4.93, "lowest_empty": -3.54}, "HSE06-D3(BJ)": {"highest_filled": -5.11, "lowest_empty": -3.36}}, "dipole_e_Å": -0.02}, {"state": "the arriving gas", "is": "a molecule of H₂", "lengths_Å": {"H81–H82": 0.74}, "stiff_vibrations_per_cm": [4388], "bonded_neighbours_Å": {"H81": "H82 0.74", "H82": "H81 0.74"}, "hirshfeld_charges_e": {"H81": 0.0, "H82": 0.0}, "homo_lumo_gap_eV": {"r²SCAN+rVV10": 10.86, "HSE06-D3(BJ)": 11.46}}, {"state": "the path's start", "is": "a minimum", "energy_eV": -0.05, "lengths_Å": {"Ge49–H81": 3.43, "Ge41–H82": 3.87, "H81–H82": 0.75, "Ge49–Ge41": 2.45}, "stiff_vibrations_per_cm": [2048, 2076, 2082, 4341], "bonded_neighbours_Å": {"Ge41": "Ge36 2.44, Ge49 2.45, Ge56 2.45, Ge33 2.48", "Ge49": "H73 1.54, Ge42 2.45, Ge41 2.45, Ge52 2.50", "H81": "H82 0.75", "H82": "H81 0.75"}, "hirshfeld_charges_e": {"Ge41": 0.0, "Ge49": 0.06, "H81": -0.01, "H82": -0.01}, "gap_eV": {"r²SCAN+rVV10": 1.38, "HSE06-D3(BJ)": 1.75}, "dipole_e_Å": -0.02}, {"state": "the saddle", "is": "a saddle", "energy_eV": 2.53, "lengths_Å": {"Ge49–H81": 2.23, "Ge41–H82": 2.21, "H81–H82": 0.79, "Ge49–Ge41": 3.86}, "angles_deg": {"H82–H81–Ge49": 149, "Ge41–Ge49–H81": 42, "H81–H82–Ge41": 116, "Ge49–Ge41–H82": 49}, "imaginary_wavenumber_per_cm": 455, "stiff_vibrations_per_cm": [1838, 2044, 2094, 3458], "bonded_neighbours_Å": {"Ge41": "Ge56 2.43, Ge36 2.44, Ge33 2.44", "Ge49": "H73 1.59, Ge52 2.53, Ge42 2.59", "H81": "H82 0.79", "H82": "H81 0.79"}, "hirshfeld_charges_e": {"Ge41": 0.12, "Ge49": 0.02, "H81": -0.03, "H82": -0.04}, "gap_eV": {"r²SCAN+rVV10": 0.77, "HSE06-D3(BJ)": 1.06}, "dipole_e_Å": -0.2}, {"state": "the path's end", "is": "a minimum", "energy_eV": 0.77, "lengths_Å": {"Ge49–H81": 1.53, "Ge41–H82": 1.53, "H81–H82": 2.19, "Ge49–Ge41": 3.76}, "stiff_vibrations_per_cm": [2023, 2066, 2082, 2091, 2126], "bonded_neighbours_Å": {"Ge41": "H82 1.53, Ge33 2.43, Ge56 2.43, Ge36 2.43", "Ge49": "H81 1.53, H73 1.55, Ge52 2.47, Ge42 2.50", "H81": "Ge49 1.53", "H82": "Ge41 1.53"}, "hirshfeld_charges_e": {"Ge41": 0.04, "Ge49": 0.12, "H81": -0.06, "H82": -0.08}, "gap_eV": {"r²SCAN+rVV10": 1.42, "HSE06-D3(BJ)": 1.78}, "dipole_e_Å": -0.04}]}, "structures": {"about": "Positions in Å of the reacting groups and the atoms that hold them, with the vacuum along +z. The minima and saddles are r²SCAN+rVV10's. The slab is periodic in its plane, so two bonded atoms may be printed a cell apart.", "the path's start": "Ge33 2.83 5.65 12.73; Ge36 5.66 2.82 12.46; Ge41 4.33 4.15 14.02; Ge42 7.16 6.98 14.01; Ge49 6.20 5.12 15.28; Ge52 7.96 3.35 15.28; Ge56 3.37 2.29 15.29; H73 5.83 5.50 16.72; H81 3.18 5.57 16.86; H82 2.48 5.77 17.01", "the saddle": "Ge33 2.73 5.72 12.62; Ge36 5.74 2.86 12.48; Ge41 4.05 4.04 13.79; Ge42 7.11 6.82 14.19; Ge49 6.76 5.28 16.25; Ge52 8.09 3.29 15.43; Ge56 3.34 2.25 15.28; H73 8.15 5.81 16.82; H81 4.56 5.50 15.95; H82 3.94 5.48 15.46", "the path's end": "Ge33 2.74 5.65 12.62; Ge36 5.68 2.87 12.47; Ge41 4.17 4.15 13.89; Ge42 7.21 6.94 14.18; Ge49 7.01 5.29 16.05; Ge52 8.18 3.23 15.37; Ge56 3.34 2.32 15.26; H73 8.00 5.87 17.09; H81 5.69 5.11 16.80; H82 4.99 5.13 14.72"}, "run_times": ["search for the step's paths with the learned potential PET-MAD and D3(BJ) (82 atoms): 1,386 s on 16 vCPUs (AMD EPYC).", "starts for a second search with the learned potential PET-MAD and D3(BJ) (82 atoms): 249 s on 8 vCPUs (AMD EPYC).", "searches for saddles and their ends with a learned potential, and not DFT (82 atoms): 18 s on one shared H100.", "single points on a second search's paths with the learned potential PET-MAD and D3(BJ) (82 atoms): 31 s on 4 vCPUs (AMD EPYC).", "search for the lowest product with the learned potential PET-MAD and D3(BJ) (82 atoms): 140 s on 16 vCPUs (Intel Xeon).", "first guesses at the step's saddles with the learned potential PET-MAD and D3(BJ) (82 atoms): 178 s on 16 vCPUs (Intel Xeon).", "relaxations with a learned potential, and not DFT (82 atoms): 26 s on one shared H100.", "checks of the proposed structures with the learned potential PET-MAD and D3(BJ) (82 atoms): 19 s on 8 vCPUs (AMD EPYC).", "single points of a molecule or a capped cluster in HSE06-D3(BJ), ωB97M-V, r²SCAN+rVV10, in a triple-zeta basis, in PySCF, 4 runs (25 to 27 atoms): 256 to 556 s each on 16 vCPUs (AMD EPYC).", "single points of a molecule or a capped cluster in HSE06-D3(BJ), ωB97M-V, r²SCAN+rVV10, in a triple-zeta basis, in PySCF (2 atoms): 5 s on 8 vCPUs (AMD EPYC)."]}